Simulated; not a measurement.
{"series": "Responses to fields and strains: Fluorite oxides with 6 Ga on cation sites and 3 anion vacancies, in a cell of 32 formula units, stress-free", "what_changes": "the host", "about": "These values are gathered from the members' own records, and the series may have further members that aren't given here. A pair of members is compared in the methods that have both. The methods disagree on it if two put it in opposite orders, each by more than any stated margin, and it's otherwise too close to tell if one is within that margin. Signs are counted likewise. A percentage is null where the mean size is within the margin. Agreement between methods doesn't show that they're right.", "quantities": [{"quantity": "the polar phase's mean static permittivity", "methods_and_checks": ["DFT, for one domain at 0 K, from structures that the learned potential PET-MAD proposed. Each functional has its own relaxations. Against measurements, the static permittivity of stress-free cells in r²SCAN+rVV10 had errors of −31 to +145% (8 values) in HfO2 and its alloys and −11 to +27% (6 values) in ZrO2 and its alloys."], "members": [{"member": "Hf0.5Zr0.5O2", "r²SCAN+rVV10": 22.6, "r²SCAN": 23.6, "PBEsol": 24.3, "LDA": 22.7, "HSE06": 23.3}, {"member": "HfO2", "r²SCAN+rVV10": 21.0, "r²SCAN": 21.7, "PBEsol": 22.6, "LDA": 21.5, "HSE06": 21.4}], "agreement": {"margin": 0.2, "all methods": {"on_each_member's_sign": {"agree": 2, "disagree": 0}, "on_each_pair's_order": {"agree": 1, "disagree": 0}}, "r²SCAN against r²SCAN+rVV10": {"on_each_member's_sign": {"agree": 2, "disagree": 0}, "on_each_pair's_order": {"agree": 1, "disagree": 0}, "mean_difference": 0.85, "mean_absolute_difference_as_percent_of_the_mean_size": 3.9, "mean_absolute_difference_in_changes_between_members_as_percent_of_their_mean_size": 18.8}, "PBEsol against r²SCAN+rVV10": {"on_each_member's_sign": {"agree": 2, "disagree": 0}, "on_each_pair's_order": {"agree": 1, "disagree": 0}, "mean_difference": 1.65, "mean_absolute_difference_as_percent_of_the_mean_size": 7.6, "mean_absolute_difference_in_changes_between_members_as_percent_of_their_mean_size": 6.2}, "LDA against r²SCAN+rVV10": {"on_each_member's_sign": {"agree": 2, "disagree": 0}, "on_each_pair's_order": {"agree": 1, "disagree": 0}, "mean_difference": 0.3, "mean_absolute_difference_as_percent_of_the_mean_size": 1.4, "mean_absolute_difference_in_changes_between_members_as_percent_of_their_mean_size": 25.0}, "HSE06 against r²SCAN+rVV10": {"on_each_member's_sign": {"agree": 2, "disagree": 0}, "on_each_pair's_order": {"agree": 1, "disagree": 0}, "mean_difference": 0.55, "mean_absolute_difference_as_percent_of_the_mean_size": 2.5, "mean_absolute_difference_in_changes_between_members_as_percent_of_their_mean_size": 18.8}}}, {"quantity": "the polar phase's e33, in C/m²", "methods_and_checks": ["DFT, for one domain at 0 K, from structures that the learned potential PET-MAD proposed. Each functional has its own relaxations. Signs are for an axis along the polarisation, as counted from the fluorite structure. This quantity wasn't checked against measurements in HfO2 or ZrO2."], "members": [{"member": "Hf0.5Zr0.5O2", "r²SCAN": -1.46, "PBEsol": -1.41, "LDA": -1.47, "HSE06": -1.6}, {"member": "HfO2", "r²SCAN": -1.39, "PBEsol": -1.36, "LDA": -1.42, "HSE06": -1.57}]}, {"quantity": "the polar phase's d33 with its plane clamped, in pm/V", "methods_and_checks": ["DFT, for one domain at 0 K, from structures that the learned potential PET-MAD proposed. Each functional has its own relaxations. Signs are for an axis along the polarisation, as counted from the fluorite structure. This quantity wasn't checked against measurements in HfO2 or ZrO2."], "members": [{"member": "Hf0.5Zr0.5O2", "r²SCAN": -4.87, "PBEsol": -4.95, "LDA": -4.86, "HSE06": -5.25}, {"member": "HfO2", "r²SCAN": -4.51, "PBEsol": -4.67, "LDA": -4.66, "HSE06": -5.06}]}, {"quantity": "the tetragonal phase's mean static permittivity", "methods_and_checks": ["DFT, for one domain at 0 K, from structures that the learned potential PET-MAD proposed. Each functional has its own relaxations. Against measurements, the static permittivity of stress-free cells in r²SCAN+rVV10 had errors of −31 to +145% (8 values) in HfO2 and its alloys and −11 to +27% (6 values) in ZrO2 and its alloys."], "members": [{"member": "Hf0.5Zr0.5O2", "note": "In every method the tetragonal cell has distorted with the cell's own period, and only 62 to 68% of the Hf and Zr that could have eight bonds keep them. That can halve its permittivity.", "r²SCAN+rVV10": 24.7, "r²SCAN": 25.3, "PBEsol": 26.5, "LDA": 24.9, "HSE06": 24.5}, {"member": "HfO2", "note": "In every method the tetragonal cell has distorted with the cell's own period, and only 68% of the Hf and Zr that could have eight bonds keep them. That can halve its permittivity.", "r²SCAN+rVV10": 22.7, "r²SCAN": 23.4, "PBEsol": 24.3, "LDA": 23.1, "HSE06": 22.7}], "agreement": {"margin": 0.2, "all methods": {"on_each_member's_sign": {"agree": 2, "disagree": 0}, "on_each_pair's_order": {"agree": 1, "disagree": 0}}, "r²SCAN against r²SCAN+rVV10": {"on_each_member's_sign": {"agree": 2, "disagree": 0}, "on_each_pair's_order": {"agree": 1, "disagree": 0}, "mean_difference": 0.65, "mean_absolute_difference_as_percent_of_the_mean_size": 2.7, "mean_absolute_difference_in_changes_between_members_as_percent_of_their_mean_size": 5.0}, "PBEsol against r²SCAN+rVV10": {"on_each_member's_sign": {"agree": 2, "disagree": 0}, "on_each_pair's_order": {"agree": 1, "disagree": 0}, "mean_difference": 1.7, "mean_absolute_difference_as_percent_of_the_mean_size": 7.2, "mean_absolute_difference_in_changes_between_members_as_percent_of_their_mean_size": 10.0}, "LDA against r²SCAN+rVV10": {"on_each_member's_sign": {"agree": 2, "disagree": 0}, "on_each_pair's_order": {"agree": 1, "disagree": 0}, "mean_difference": 0.3, "mean_absolute_difference_as_percent_of_the_mean_size": 1.3, "mean_absolute_difference_in_changes_between_members_as_percent_of_their_mean_size": 10.0}, "HSE06 against r²SCAN+rVV10": {"on_each_member's_sign": {"agree": 2, "disagree": 0}, "on_each_pair's_order": {"agree": 1, "disagree": 0}, "mean_difference": -0.1, "mean_absolute_difference_as_percent_of_the_mean_size": 0.4, "mean_absolute_difference_in_changes_between_members_as_percent_of_their_mean_size": 10.0}}}, {"quantity": "the monoclinic phase's mean static permittivity", "methods_and_checks": ["DFT, for one domain at 0 K, from structures that the learned potential PET-MAD proposed. Each functional has its own relaxations. Against measurements, the static permittivity of stress-free cells in r²SCAN+rVV10 had errors of −31 to +145% (8 values) in HfO2 and its alloys and −11 to +27% (6 values) in ZrO2 and its alloys."], "members": [{"member": "Hf0.5Zr0.5O2", "note": "Its own record lists a doubt. In r²SCAN+rVV10 the monoclinic cell would deform if it were wholly free, so its permittivity is only that of a held cell. The other methods weren't tested for that.", "PBEsol": 18.5, "LDA": 18.6, "HSE06": 17.2}, {"member": "HfO2", "r²SCAN+rVV10": 16.6, "r²SCAN": 16.9, "PBEsol": 17.4, "LDA": 16.8, "HSE06": 16.3}]}]}